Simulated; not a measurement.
{"formula": "CdS6I2", "space_group": "C2/m", "property": "spin–orbit splittings at the band edges", "method": {"name": "r²SCAN with spin–orbit coupling", "program": "dft", "known_error": "In our tests on 11 semiconductors with no atom heavier than tellurium, r²SCAN's split-off energies were typically 5% under the measured ones (in Carrier and Wei, arXiv:cond-mat/0403409), while its gaps are usually too narrow, and its spin splittings have had only one test against measurement (Sakano et al., arXiv:1205.3005)."}, "notes": ["The bands, and so the gap, were made self-consistent with spin–orbit coupling, with no atom moved.", "The crystal has an inversion, which with time reversal keeps every level twofold, so no band's spins are split.", "Coordinates of k are in the reciprocal axes of the conventional cell.", "The remaining notes are on the crystal's structure and ground state.", "The gap in r²SCAN+rVV10 is typically 20 to 30% too narrow, by our tests."], "structure": {"cell": {"a": 8.888, "b": 13.401, "c": 4.209, "beta": 92.87}, "sites": [["Cd", "2a", 0, 0, 0], ["S", "4i", 0.3068, 0, 0.1443], ["S", "8j", 0.1105, 0.3764, 0.091], ["I", "4h", 0, 0.1533, 0.5]], "relaxed_in": "r²SCAN+rVV10", "starting_structure": "a calculated one from the Open Quantum Materials Database"}, "values": {"r²SCAN_gap_without_the_coupling_eV": 2.03, "r²SCAN_gap_with_the_coupling_eV": 2.02, "valence_top_at": "near k = (0.12, 0.62, −0.5)", "conduction_bottom_at": "near k = (0.33, 0, −0.46)", "valence_spin_splitting_meV": 0, "valence_spin_splitting_coefficient_α_eV_Å": 0, "conduction_spin_splitting_meV": 0, "conduction_spin_splitting_coefficient_α_eV_Å": 0}, "ground_state": {"method": "r²SCAN+rVV10", "program": "dft", "energy_above_hull_meV_per_atom": 40, "magnetic_order": "none"}, "notes_on_the_results": {"notes": ["Without the coupling, neither edge is a threefold level that lies clear of the other bands, so no split-off energy is given.", "The remaining notes are on the crystal's structure and ground state.", "The crystal's relaxation began in space group P-1 with 9 atoms in the primitive cell, and ended within 0.03 Å of the higher symmetry of space group C2/m."]}, "run_times": {"this_property": ["r²SCAN single point (9 atoms, 48 k-points): 12 s on 4 vCPUs (Intel Xeon).", "r²SCAN single point (9 atoms, 180 k-points): 8 s on 16 vCPUs (Intel Xeon).", "r²SCAN single point with band energies (9 atoms, 48 k-points, bands at 148 k-points): 16 s on 16 vCPUs (Intel Xeon).", "r²SCAN single point with band energies (9 atoms, 48 k-points, bands at 40 k-points): 17 s on 4 vCPUs (Intel Xeon).", "r²SCAN+SOC single point with band energies (9 atoms, 48 k-points, with a search for the band edges over many further k-points): 13 s on 16 vCPUs (Intel Xeon).", "Together these used 12 vCPU-minutes."]}}